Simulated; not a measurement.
{"material": "amorphous Fe₆₃B₂₄Nb₁₃", "nominal_atomic_percent": {"B": 24.0, "Fe": 63.0, "Nb": 13.0}, "how_its_cells_were_made": "The learned potential PET-OMat-S 1.0 cooled 4 melts of about 100 atoms (starting temperature 2900 to 3100 K) at 81 to 86 K/ps, with its pressure corrected to DFT's, to 45% of their starting temperature, and then to 300 K in a few ps. VASP, in r²SCAN at one k-point, with collinear spin from a ferromagnetic start, then relaxed each glass's atoms and volume at 0 K. So fast a quench leaves more disorder than a real glass has, and the composition may really crystallise or unmix.", "cell": "Number 4 of 4. One cell's values scatter about the glass's.", "atoms_in_the_cell": {"B": 25, "Fe": 65, "Nb": 13}, "structure": {"method": "A learned potential's quench, relaxed in r²SCAN by VASP.", "cubic_cell_side_angstrom": 10.427, "positions_angstrom": {"B": [[9.48, 8.42, 1.24], [2.38, 4.05, 0.59], [2.04, 1.25, 5.52], [7.28, 3.07, 7.91], [7.28, 8.24, 6.23], [1.14, 6.29, 9.15], [8.54, 3.83, 2.48], [4.53, 10.24, 7.22], [0.55, 4.06, 5.15], [1.3, 9.74, 2.64], [10.1, 7.0, 0.53], [1.48, 7.03, 6.01], [9.12, 0.29, 5.36], [2.12, 4.49, 2.36], [9.5, 2.48, 2.89], [1.19, 1.91, 8.45], [1.2, 6.16, 2.8], [3.7, 9.02, 4.48], [6.5, 7.61, 8.99], [7.69, 8.92, 9.27], [5.76, 2.01, 5.16], [8.43, 4.1, 7.02], [5.83, 3.47, 4.2], [5.38, 7.9, 2.45], [8.35, 7.09, 4.04]], "Fe": [[7.75, 4.66, 0.64], [8.61, 1.91, 6.69], [0.22, 4.22, 3.16], [1.87, 10.19, 8.92], [6.32, 9.31, 7.85], [4.89, 1.75, 3.25], [8.59, 9.92, 7.4], [3.63, 7.28, 5.76], [1.24, 4.16, 9.16], [6.22, 7.28, 4.34], [1.33, 3.08, 6.74], [1.12, 7.93, 1.64], [10.17, 3.68, 0.95], [1.82, 7.98, 4.12], [0.72, 10.17, 4.6], [3.22, 2.57, 1.73], [5.08, 5.38, 5.18], [4.69, 4.29, 0.64], [8.26, 7.45, 7.87], [7.59, 2.09, 3.96], [2.67, 5.39, 7.29], [4.94, 4.71, 7.98], [5.59, 6.11, 9.94], [8.39, 9.9, 0.45], [6.23, 6.14, 1.88], [5.29, 8.93, 5.79], [1.76, 7.71, 7.87], [2.56, 8.06, 10.23], [0.45, 10.13, 0.71], [5.41, 9.7, 3.41], [2.8, 0.41, 3.64], [8.99, 3.86, 5.05], [9.95, 8.22, 3.32], [6.8, 0.44, 5.95], [7.95, 6.05, 5.86], [1.19, 1.97, 0.04], [10.37, 1.96, 4.78], [1.14, 5.66, 0.78], [6.32, 3.41, 9.67], [6.79, 0.54, 1.96], [6.34, 3.27, 2.07], [7.49, 5.26, 8.47], [9.87, 0.67, 9.2], [7.96, 7.22, 0.1], [9.59, 5.59, 9.68], [4.24, 4.24, 3.18], [2.46, 9.42, 6.24], [5.96, 6.75, 7.02], [6.64, 3.72, 6.07], [3.42, 8.73, 2.44], [10.19, 6.13, 4.55], [7.77, 9.28, 4.52], [8.36, 2.08, 1.02], [4.45, 0.18, 9.19], [2.15, 2.8, 4.01], [9.16, 6.08, 2.12], [0.91, 1.56, 2.33], [3.16, 5.65, 9.62], [7.56, 8.3, 2.33], [4.25, 0.63, 5.39], [5.25, 1.64, 0.49], [5.51, 1.9, 7.44], [0.38, 0.58, 6.91], [2.94, 1.16, 7.39], [7.31, 5.01, 3.66]], "Nb": [[9.38, 3.11, 8.95], [9.26, 0.15, 2.83], [10.16, 8.42, 9.19], [5.69, 8.97, 0.4], [4.18, 8.01, 8.27], [9.91, 8.33, 5.96], [3.44, 2.83, 9.2], [7.16, 0.91, 9.2], [2.34, 5.34, 4.61], [10.36, 5.52, 7.1], [3.05, 0.17, 0.94], [3.58, 6.39, 1.81], [3.86, 3.19, 5.93]]}}, "density": {"method": "The volume that VASP's r²SCAN gave after the learned potential's quench.", "known_error": "Against 31 measured amorphous metals it was 3% high on average, and its root-mean-square error in a change was 9%.", "g_per_cm3": 7.48}}